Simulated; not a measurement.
{"formula": "AgRh2Te4", "space_group": "Fd-3m", "property": "optical response and colour of a metal", "method": {"name": "r²SCAN+rVV10", "program": "dft", "known_error": "In our tests on 21 metals, its reflectance near 633 nm missed the measured one by 4 percentage points in the median, but by 19 to 28 in copper, TiN and AuAl₂, and in an earlier test by 38 in VN."}, "notes": ["The spectrum is that of independent particles, without local fields or spin–orbit coupling. The free electrons' damping isn't calculated, but taken as 0.1 eV. The transitions between bands are smeared by 0.1 eV, and their lifetimes, which would smooth peaks and dips, are left out.", "A reflectance is a flat surface's at normal incidence, and the colour is that of its mirror reflection in daylight. They and ε are means over polarisations. The film is free-standing and has that mean ε, and the sunlight is AM1.5G. The sphere is far smaller than the wavelength, and a value for a range is a mean over photon energy. The dip is the lowest clear local minimum from 390 to 750 nm, and its place is only rough.", "The lowest plasmon is taken as the first energy at which ε₁ rises through zero with an ε₂ under 2, or under 5 if that zero is sharp. The strongest peak of energy loss can lie far higher. Over 8 eV ε₁ often grazes zero, so the plasmon can be many eV wide, and another zero could have counted. Its energy hasn't been tested against measurement."], "structure": {"origin_choice": 2, "cell": {"a": 11.225}, "sites": [["Ag", "8a", 0.125, 0.125, 0.125], ["Rh", "16d", 0.5, 0.5, 0.5], ["Te", "32e", 0.2648, 0.2648, 0.2648]], "relaxed_in": "r²SCAN+rVV10", "starting_structure": "a calculated one from the Alexandria database"}, "values": {"unscreened_plasma_energy_of_free_electrons_eV": 2.69, "lowest_plasmon_eV": 17.52, "interband_onset_eV": null, "reflectance_percent": {"450 nm": 45, "550 nm": 47, "633 nm": 47, "650 nm": 47}, "permittivity_at_633_nm": {"ε1": 8.2, "ε2": 18}, "dip_in_reflectance": {"wavelength_nm": 410, "reflectance_percent": 41}, "interband_ε2": {"0.5 eV": 8.5, "0.75 eV": 23, "1 eV": 23, "1.25 eV": 9.3, "1.5 eV": 11, "2 eV": 18, "3 eV": 11, "5 eV": 5.6}, "colour_CIELAB": {"L*": 74, "a*": 1, "b*": 3, "C*": 3}, "sunlight_absorbed_by_an_opaque_piece_percent": 54, "daylight_through_a_10_nm_film_percent": 27, "absorption_of_a_small_sphere_in_water_um2_per_um3": {"400 to 700 nm": 16, "700 to 1350 nm": 5.6}, "mean_interband_ε2_from_800_to_2500_nm": 16}, "ground_state": {"method": "r²SCAN+rVV10", "program": "dft", "energy_above_hull_meV_per_atom": 35, "magnetic_order": "none"}, "notes_on_the_results": {"notes": ["The mean ε₁ first rises through zero at 0.46 eV, but with an ε₂ of 13 that is too damped to count as a plasmon. The lowest zero that is sharp, or has little loss, is the plasmon at 17.52 eV.", "Up to 8 eV, the mean ε₂ of the transitions between bands has local peaks of 28 at 0.9 eV, 19 at 2.0 eV and 7.8 at 5.4 eV. It is already over 1 at 0.3 eV, the lowest energy that is looked at, so no onset is given. A clear window, in which it stays under 1 just above the plasmon, is looked for only where the plasmon lies under 5 eV.", "Between 0.5 and 5 eV, a small sphere of it in water absorbs with its most prominent peak at 4.38 eV, where its cross-section for each volume is 55 μm² per μm³ and ε is 0.42 + 6.0i. The sphere's plasmon needs ε₁ near −3.5 and a small ε₂."]}, "run_times": {"this_property": ["r²SCAN+rVV10 single point with independent-particle optics (14 atoms, 6×6×6 k-mesh, 236 bands, k·p interpolation between the k-points): 2.2 min on 4 vCPUs (Intel Xeon)."]}}